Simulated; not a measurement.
{"formula": "Cd0.9Zn0.1SnAs2", "space_group": "I-42d", "property": "random alloy", "of": {"alloy": "Cd1-xZnxSnAs2", "x": 0.1}, "method": {"name": "r²SCAN+rVV10 on a special quasirandom cell of 80 atoms, at 0 K and without the entropy of mixing; the gap is HSE06's without spin–orbit coupling, self-consistent on one k-point, plus what a dense mesh adds in the end members, and with degenerate band edges averaged", "program": "The DFT code, and icet 4.0 for the arrangement", "known_error": "In our tests on 14 alloys of tetrahedral semiconductors, the gap (with spin–orbit coupling, where that was calculated) was on average 0.2 eV narrower than the measured one (mostly at low temperature); and six alloys' interaction parameters lay on average 0.03 eV from those fitted to phase diagrams, usually above."}, "notes": ["In our tests two codes' mixing energies differed by up to 1.3 meV per atom, which here would be 0.06 eV in the interaction parameter.", "The cell holds only 2 Zn atoms, so it is a rough stand-in for a random alloy, above all for the bowing.", "The distances are means over each shared site's 4 nearest atoms."], "structure": {"cell": {"a": 6.084, "c": 11.956}, "sites": [[{"Cd": 0.9, "Zn": 0.1}, "4a", 0, 0, 0], ["Sn", "4b", 0, 0, 0.5], ["As", "8d", 0.2511, 0.25, 0.125]], "relaxed_in": "r²SCAN+rVV10", "starting_structure": "one between the relaxed CdSnAs2 and ZnSnAs2, both begun in the structure of CdSnAs2, which is a calculated one from the Materials Project"}, "values": {"band_gap_eV": 0.31, "band_gap_with_spin_orbit_eV": 0.23, "gap_type": "direct", "valence_top_at": "Γ", "conduction_bottom_at": "Γ", "bowing_at_this_x_eV": 0.1, "end_members_gaps_in_this_structure_eV": {"CdSnAs2": 0.27, "ZnSnAs2": 0.76}, "mixing_energy_meV_per_atom": 2.3, "interaction_parameter_eV_per_shared_site": 0.104, "formation_energy_eV_per_atom": -0.185, "density_g_per_cm3": 5.65, "volume_Å3_per_atom": 27.66, "volume_above_vegards_law_percent": 0.0, "mean_nearest_neighbour_distances_Å": {"Cd–As": 2.64, "Zn–As": 2.49}}, "ground_state": {"method": "r²SCAN+rVV10", "program": "dft", "energy_above_hull_meV_per_atom": 2}, "notes_on_the_results": {"notes": ["The gap with spin–orbit coupling is HSE06's, less the 0.08 eV by which the coupling raises the valence top in r²SCAN+rVV10 in this cell.", "The structure is the supercell's average, in CdSnAs2's symmetry, and the atoms lie up to 0.16 Å from its sites. A learned potential took the relaxation's first steps, and DFT finished it.", "The formation energy is relative to hcp Cd, hcp Zn, grey Sn and grey As."]}, "run_times": {"this_property": ["r²SCAN+rVV10 single point, 4 runs (8 atoms): from 13 s (36 k-points, spin-polarised) to 29 s (432 k-points) on 4 vCPUs (Intel Xeon), summing to 80 s.", "r²SCAN+rVV10 relaxation (8 atoms, 75 k-points, 5 steps): 15 s on 4 vCPUs (Intel Xeon).", "r²SCAN+rVV10 relaxation (8 atoms, 200 k-points, 3 steps): 16 s on 16 vCPUs (Intel Xeon).", "r²SCAN+rVV10 single point with band energies, 2 runs (8 atoms, 200 k-points): 14 s (bands at 112 k-points) and 22 s (bands at 301 k-points) on 16 vCPUs (Intel Xeon).", "r²SCAN+rVV10 single point with band energies, 5 runs: from 5 s (8 atoms, 10 k-points, bands at 4 k-points) to 6.7 min (80 atoms, 1 k-point, bands at 5 k-points) on 4 vCPUs (Intel Xeon), summing to 7.3 min.", "r²SCAN+rVV10 single point with density of states (8 atoms, 75 k-points, 600-point k-mesh for the density of states): 29 s on 4 vCPUs (Intel Xeon).", "r²SCAN+rVV10+SOC single point with density of states (8 atoms, 75 k-points, 600-point k-mesh for the density of states): 40 s on 16 vCPUs (AMD EPYC).", "r²SCAN+rVV10+SOC single point with band energies, 2 runs: 23 s (8 atoms, 75 k-points, bands at 9 k-points) and 1.8 min (80 atoms, 1 k-point, bands at 1 k-point) on 16 vCPUs (Intel Xeon).", "r²SCAN+rVV10+SOC single point with band energies, 2 runs (8 atoms, 10 k-points, bands at 4 k-points): 12 to 22 s each on 4 vCPUs (Intel Xeon).", "The learned potential PET-MAD, first guess at the structure, which DFT may not use (8 atoms): 13 s on 4 vCPUs (AMD EPYC).", "r²SCAN+rVV10 single point, 9 runs (8 atoms): from 6 s (75 k-points, light settings) to 16 s (80 k-points) on 4 vCPUs (AMD EPYC), summing to 1.8 min.", "r²SCAN+rVV10 relaxation, 2 runs (8 atoms, 5 steps): 11 s (75 k-points) and 13 s (5×5×5 k-mesh) on 4 vCPUs (AMD EPYC).", "r²SCAN+rVV10 relaxation (80 atoms, 2×2×2 k-mesh, 4 steps): 2.2 min on 16 vCPUs (AMD EPYC).", "r²SCAN+rVV10 single point with band energies, 2 runs (8 atoms, 147 k-points): 8 s (bands at 3 k-points) and 20 s (bands at 70 k-points) on 4 vCPUs (AMD EPYC).", "The learned potential PET-MAD, relaxations of the shaken end members, with the choice of their supercell (80 atoms): 66 s on 4 vCPUs (AMD EPYC).", "HSE06 single point with band energies, 4 runs (8 atoms, bands at 4 k-points): from 79 s (75 k-points) to 2.1 min (10 k-points) on 4 vCPUs (Intel Xeon), summing to 7.3 min.", "icet and the learned potential PET-MAD, search for a special quasirandom structure, and its relaxation to start DFT from (80 atoms): 85 s on 4 vCPUs (AMD EPYC).", "HSE06 single point with unfolded bands (80 atoms, 1 k-point, bands at 1 k-point): 20 min on 32 vCPUs (AMD EPYC).", "HSE06 single point with unfolded bands (80 atoms, 1 k-point, bands at 1 k-point): 36 min on 60 vCPUs (Intel Xeon).", "Together these used 49 vCPU-hours.", "Of these, the runs added for a random alloy's supercell (methods run: r²SCAN+rVV10, a learned potential, HSE06, r²SCAN+rVV10+SOC) used 49 vCPU-hours.", "A calculation may also rest on runs that weren't added for it.", "Its runs, timed or not, include those on its pure end members."]}}